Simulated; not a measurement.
{"formula": "GaS", "space_group": "P6_3/mmc", "property": "the electronic and static permittivities, Born charges and optical vibrations at Γ", "method": {"name": "the dielectric response, starting from the crystal as relaxed in r²SCAN0", "program": "our DFT code", "run_in": "r²SCAN0", "by_quantity": ["birefringence: r²SCAN0, of the electrons alone, at long wavelengths; in size", "refractive index: r²SCAN0, of the electrons alone, at long wavelengths"], "in_general": "Perturbation theory gives the electronic permittivity and, except in most magnets, the Born charges. Where it can't take the ground state's functional, another stands in. Harmonic vibrations give the ions' part. Against measurements, r²SCAN's electronic permittivity was typically 5% off (HSE06's 2%), at worst 31% high or 66% low, and the top frequency 3%. Across 120 crystals, r²SCAN's static permittivity was typically 4% off below 20, and 21% above. Our DFT code gives the electrons' response and force constants. A repeat uses VASP. Our own scripts take slopes where runs give only forces or Berry phases, impose symmetry and sum rules, find the modes, and apply Gonze and Lee's formulas.", "caveats": ["Our DFT code calculated the response to a field and the vibrations at Γ by perturbation theory in r²SCAN0, for the relaxed crystal. The force constants come from a coarser k-mesh than usual, and are corrected by the change that r²SCAN shows between the two. The field's k-mesh was a little too coarse. So the response is corrected by two thirds of the change that r²SCAN shows from that mesh to a converged one, since HSE06's electronic permittivity changed by about that share in our tests."]}, "caution": "Some of these results are doubtful; see the notes after them.", "structure": {"cell": {"a": 3.582, "c": 16.121}, "sites": [["Ga", "4f", "1/3", "2/3", 0.1742], ["S", "4f", "1/3", "2/3", 0.6088]], "relaxed_in": "r²SCAN0", "starting_structure": "a measured one from the Crystallography Open Database"}, "values": {"electronic_permittivity": 5.16, "static_permittivity": 7.2, "refractive_index": 2.272, "birefringence": 0.384, "lowest_optical_vibration_at_Γ_in_cm⁻¹": 15, "highest_vibration_at_Γ_without_the_longitudinal_shift_in_cm⁻¹": 373, "highest_vibration_at_Γ_with_the_longitudinal_shift_in_cm⁻¹": 373}, "notes_on_the_results": {"notes": ["Our DFT code calculated the response to a field and the vibrations at Γ by perturbation theory in r²SCAN0, for the relaxed crystal. The force constants come from a coarser k-mesh than usual, and are corrected by the change that r²SCAN shows between the two. The field's k-mesh was a little too coarse. So the response is corrected by two thirds of the change that r²SCAN shows from that mesh to a converged one, since HSE06's electronic permittivity changed by about that share in our tests. Uncorrected, its mean is 5.07.", "Electronic permittivity ε∞, with the ions held: 5.73 in the plane of a and b and 4.04 along c, with a mean of 5.16. Well below the gap and above the vibrations, the mean gives a refractive index of 2.272, and the birefringence is 0.384, with the lower index for a field along c.", "Born charges in e, as means over directions: Ga +1.84 (principal values +0.92, +2.30 and +2.30), S −1.84 (principal values −2.30, −2.30 and −0.92).", "Static permittivity, with the ions free and the cell held: 8.59 in the plane of a and b and 4.42 along c, with a mean of 7.20. Of the 2.04 that the ions add to the mean, 1.91 comes from the vibration at 303 cm⁻¹ (kinetic energy 69% S and 31% Ga). The polar vibrations' mean frequency, weighted by what each adds and taken over inverse squares, is 305 cm⁻¹.", "Optical vibrations at Γ, without the longitudinal shift, in cm⁻¹: 15 (×2), 27, 76 (×2), 77 (×2), 186, 189, 298 (×2), 299 (×2), 303* (×2), 304 (×2), 331*, 347, 372, 373. Those marked * are infrared-active. The lowest one's kinetic energy is 69% Ga and 31% S, and the highest one's 53% Ga and 47% S. With the field that a long polar wave brings, the polar vibrations reach 372 cm⁻¹ at most, so the highest frequency is still the 373 of one that isn't polar.", "The lowest frequency is too near zero to tell whether the crystal would distort, since for such a vibration a real one under 20 cm⁻¹ can't be told from an imaginary one."], "on_the_method": {"caveats": ["The lowest frequency is too near zero to tell whether the crystal would distort, since for such a vibration a real one under 20 cm⁻¹ can't be told from an imaginary one."]}}, "run_times": {"this_calculation": ["Our DFT code, r²SCAN0 DFPT Γ-point phonons with their ground state (8 atoms, 98 k-points): 2.0 min on 32 vCPUs (AMD EPYC).", "Our DFT code, r²SCAN DFPT Γ-point phonons with their ground state, 2 runs (8 atoms): 38 s (128 k-points) and 51 s (98 k-points) on 16 vCPUs (Intel Xeon).", "Our DFT code, r²SCAN0 single point (8 atoms, 50 k-points): 15 s on 16 vCPUs (Intel Xeon).", "Our DFT code, r²SCAN0 DFPT permittivity and Born charges with their ground state (8 atoms, 50 k-points): 7.2 min on 16 vCPUs (Intel Xeon).", "Our DFT code, r²SCAN DFPT permittivity and Born charges with their ground state (8 atoms, 50 k-points): 25 s on 4 vCPUs (AMD EPYC).", "Our DFT code, r²SCAN DFPT permittivity and Born charges with their ground state (8 atoms, 128 k-points, 128-point k-mesh for the field's response in a reduced basis): 59 s on 16 vCPUs (Intel Xeon).", "Together these used 3.8 vCPU-hours."]}}